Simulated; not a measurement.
{"formula": "AgGaP2S6", "space_group": "C2", "property": "spin–orbit splittings at the band edges", "method": {"name": "r²SCAN with spin–orbit coupling", "program": "dft", "known_error": "In our tests on 11 semiconductors with no atom heavier than tellurium, r²SCAN's split-off energies were typically 5% under the measured ones (in Carrier and Wei, arXiv:cond-mat/0403409), while its gaps are usually too narrow, and its spin splittings have had only one test against measurement (Sakano et al., arXiv:1205.3005)."}, "notes": ["The bands, and so the gap, were made self-consistent with spin–orbit coupling, with no atom moved.", "Coordinates of k are in the reciprocal axes of the conventional cell.", "The remaining notes are on the crystal's structure and ground state.", "r²SCAN+rVV10 puts Cu's and Ag's filled d levels too high, so such a compound's gap is typically 0.6 to 1.1 eV too narrow, and can close."], "structure": {"cell": {"a": 6.043, "b": 10.476, "c": 6.781, "beta": 106.72}, "sites": [["Ag", "2a", 0, 0, 0], ["Ga", "2a", 0, 0.6658, 0], ["P", "4c", 0.0554, 0.3333, 0.1706], ["S", "4c", 0.2174, 0.5035, 0.2537], ["S", "4c", 0.2316, 0.6796, 0.7493], ["S", "4c", 0.2431, 0.3163, 0.7492]], "relaxed_in": "r²SCAN+rVV10", "starting_structure": "a calculated one, made by putting other elements into a structure from the Materials Project or the Crystallography Open Database and relaxing it with the learned potential PET-OMat"}, "values": {"r²SCAN_gap_without_the_coupling_eV": 1.33, "r²SCAN_gap_with_the_coupling_eV": 1.32, "valence_top_at": "zone-boundary point k = (0, 1, 0)", "conduction_bottom_at": "Γ", "valence_spin_splitting_meV": 0, "valence_spin_splitting_coefficient_α_eV_Å": "under 0.05", "conduction_spin_splitting_meV": 0, "conduction_spin_splitting_coefficient_α_eV_Å": "under 0.05"}, "ground_state": {"method": "r²SCAN+rVV10", "program": "dft", "energy_above_hull_meV_per_atom": 18, "magnetic_order": "none"}, "notes_on_the_results": {"notes": ["Without the coupling, neither edge is a threefold level that lies clear of the other bands, so no split-off energy is given.", "Spins at the valence edge: the band's two branches lie within 1 meV of each other. Near the zone-boundary point k = (0, 1, 0) they have no splitting that is linear in k, or one with a coefficient under 0.05 eV Å. The fit gives about 0.029, which is too small to be resolved here.", "Spins at the conduction edge: the band's two branches lie within 1 meV of each other. Near Γ they have no splitting that is linear in k, or one with a coefficient under 0.05 eV Å. The fit gives about 0.012, which is too small to be resolved here.", "The remaining notes are on the crystal's structure and ground state.", "The crystal lies 18 meV per atom above another structure of this formula, one built by analogy with a form of AgGaP₂Se₆, in space group Pbca."]}, "run_times": {"this_property": ["r²SCAN single point, 2 runs (10 atoms): 10 s (48 k-points) and 17 s (180 k-points) on 4 vCPUs (AMD EPYC).", "r²SCAN single point with band energies (10 atoms, 48 k-points, bands at 118 k-points): 10 s on 16 vCPUs (AMD EPYC).", "r²SCAN single point with band energies (10 atoms, 48 k-points, bands at 20 k-points): 11 s on 4 vCPUs (AMD EPYC).", "r²SCAN+SOC single point with band energies (10 atoms, 48 k-points, with a search for the band edges over many further k-points): 25 s on 16 vCPUs (AMD EPYC).", "Together these used 12 vCPU-minutes."]}}